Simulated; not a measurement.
{"formula": "Ba2OsO5(OH)", "space_group": "Cm", "property": "a calculation that gave no result", "of": {"calculation": "magnetocrystalline anisotropy", "settings": {"functional": "r2SCAN", "self-consistent": false}}, "method": {"name": "magnetocrystalline anisotropy, for the crystal as relaxed in r²SCAN", "program": "dft"}, "notes": ["The remaining notes are on the crystal's structure and ground state.", "The magnetic orders were compared without spin–orbit coupling, which is strong on Os, and can change which is lowest.", "r²SCAN can choose the wrong magnetic order, or give one to a crystal that really has none."], "caution": "The crystal's structure or ground state is in some doubt; see the notes after the results.", "structure": {"cell": {"a": 8.005, "b": 9.055, "c": 5.479, "beta": 133.03}, "sites": [["Ba", "4b", 0, 0.2367, 0], ["Os", "2a", 0.5013, 0, 0.5041], ["O", "2a", 0.1829, 0, 0.3986], ["O", "2a", 0.2842, 0, 0.0513], ["O", "2a", 0.6197, 0, 0.9236], ["O", "2a", 0.7565, 0, 0.5733], ["O", "4b", 0.4972, 0.2108, 0.5021], ["H", "2a", 0.1889, 0, 0.5813]], "relaxed_in": "r²SCAN", "starting_structure": "a calculated one from the Alexandria database"}, "ground_state": {"method": "r²SCAN", "program": "dft", "energy_above_hull_meV_per_atom": 0, "magnetic_order": "antiferromagnetic"}, "notes_on_the_results": {"notes": ["The anisotropy is not settled, since second variation couldn't be solved, and self-consistent runs alone aren't made for an order of so low a symmetry. The finest k-mesh has 63 points, with a smearing of 0.05 eV.", "The remaining notes are on the crystal's structure and ground state.", "Without a U, the gap in r²SCAN of a compound with moments on an open d shell can be several times too narrow."]}, "run_times": {"this_calculation": ["r²SCAN single point with force-theorem magnetic anisotropy, stopped by an error (20 atoms, 63 k-points, spin-polarised): 46 s on 16 vCPUs (AMD EPYC).", "r²SCAN single point (20 atoms, 63 k-points, spin-polarised): 28 s on 16 vCPUs (Intel Xeon).", "pymatgen, Ewald sums of magnetic dipoles: 1 s on 4 vCPUs (AMD EPYC).", "Together these used 20 vCPU-minutes."]}}